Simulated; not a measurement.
{"formula": "NpGa2", "space_group": "P6/mmm", "property": "surface energy and work function", "of": {"face": "(1 0 -1 1)", "termination": "Ga, with Np at 0.46 Å beneath it as cut"}, "method": {"name": "r²SCAN on a slab", "program": "dft"}, "notes": ["The cut breaks 25.4 Np–Ga (3.22 Å) and 4.2 Ga–Ga (2.45 Å) bonds per nm², for the two new faces together.", "The slab is bare and stoichiometric. A learned potential (PET-OMat) chose its cut and starting positions, from which r²SCAN relaxed it, with its middle held.", "The values leave out spin–orbit coupling.", "The remaining notes are on the crystal's structure and ground state.", "A partly filled 5f shell has several states in r²SCAN, and a calculation can end in one that is up to 0.1 eV per atom above the lowest, with another gap and another ranking of the magnetic orders. In our tests, r²SCAN's volumes for metals with moments on uranium, plutonium or americium ran from 6% too small to 15% too large.", "The ground state's moments on neptunium are the spins alone, without the orbital moments that spin–orbit coupling brings. The real moments on neptunium, and their order, may be quite different, and in many such metals they vanish.", "DFT can miss strong correlation in the 5f bands of neptunium, so the real states at the Fermi level may be quite different.", "r²SCAN can give a metal moments that are too large, or that the real one lacks, and can choose the wrong order."], "caution": "Some of these results are doubtful; see the notes after them.", "structure": {"cell": {"a": 4.249, "c": 4.171}, "sites": [["Np", "1a", 0, 0, 0], ["Ga", "2d", "1/3", "2/3", 0.5]], "relaxed_in": "r²SCAN", "starting_structure": "a measured one from the Crystallography Open Database", "slab": {"atoms": 12, "thickness_A": 11.0, "surface_cell": {"a": 4.25, "b": 5.95, "gamma": 110.9}}}, "values": {"surface_energy_J_per_m2": null, "work_function_eV": null}, "ground_state": {"method": "r²SCAN", "program": "dft", "energy_above_hull_meV_per_atom": 0, "magnetic_order": "antiferromagnetic", "kind_of_order_is_decided_in_this_method": false}, "notes_on_the_results": {"notes": ["The slab, or the cell that it's set against, may not have kept the crystal's state of spins and orbitals. So its figures are unreliable, and none is given as a value.", "The remaining notes are on the crystal's structure and ground state.", "Relaxing the crystal in its magnetic order failed or led to another order, so its structure is not its own minimum.", "Its orders lie further apart than couplings of spins could put them, mostly by their fillings of the 5f orbitals, so the order is in doubt."], "on_the_method": {"known_error": "None applies, since it gives no value."}}, "run_times": {"this_property": ["The learned potential PET-OMat, first guess at the structure, which DFT may not use (6 atoms): 11 s on 4 vCPUs (AMD EPYC).", "The learned potential PET-OMat, screening and relaxations of candidate slabs, 3 runs (at most 96 atoms): from 47 s (1 face) to 4.5 min (12 faces) on 16 vCPUs, summing to 6.2 min.", "r²SCAN relaxation in a fixed cell, 3 runs (spin-polarised, cell with vacuum): from 6.7 min (18 atoms, 49 k-points, 5 steps) to 13 min (12 atoms, 81 k-points, 6 steps) on 16 vCPUs (AMD EPYC), summing to 29 min.", "r²SCAN single point, 5 runs (spin-polarised): from 1.9 min (6 atoms, 1,800 k-points) to 15 min (12 atoms, 169 k-points, cell with vacuum) on 16 vCPUs, summing to 35 min.", "r²SCAN single point (18 atoms, 100 k-points, spin-polarised, cell with vacuum): 9.8 min on 32 vCPUs (AMD EPYC).", "Together these used 24 vCPU-hours.", "These runs were for 3 cuts of its faces together."]}}